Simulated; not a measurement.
{"formula": "Cs2PdBrCl5", "space_group": "I4mm", "property": "band gap", "method": {"name": "HSE06, without phonons or spin–orbit coupling, but for the values that name the coupling", "program": "dft", "known_error": "We have no test on such crystals, and in our tests on nine compounds of Pd, Pt or Ir without moments, none an oxide, fluoride or chloride, HSE06 missed the measured gap by 0.3 eV on average, either way."}, "notes": ["The change that spin–orbit coupling makes to the gap is from HSE06 made self-consistent with it.", "Coordinates of k are in the reciprocal axes of the conventional cell."], "values": {"band_gap_eV": 2.03, "gap_type": "indirect", "valence_top_at": "Γ", "conduction_bottom_at": "zone-boundary point k = (0, 0, 1)", "least_direct_gap_eV": 2.16, "least_direct_gap_at": "zone-boundary point k = (0.5, 0.5, 0)", "band_gap_with_spin_orbit_eV": 1.92, "least_direct_gap_with_spin_orbit_eV": 2.15}, "structure": {"cell": {"a": 7.291, "c": 9.972}, "sites": [["Cs", "4b", 0, 0.5, 0], ["Pd", "2a", 0, 0, 0.2502], ["Br", "2a", 0, 0, 0.0023], ["Cl", "2a", 0, 0, 0.4862], ["Cl", "8c", 0.2266, 0.2266, 0.2499]], "relaxed_in": "r²SCAN+rVV10", "starting_structure": "a calculated one from the Alexandria database"}, "ground_state": {"method": "r²SCAN+rVV10", "program": "dft", "energy_above_hull_meV_per_atom": 2, "band_gap_eV": 1.18, "magnetic_order": "none"}, "run_times": {"this_property": ["HSE06 single point with band energies, 2 runs (9 atoms, bands at 5 k-points): 11 s (3×3×3 k-mesh) and 15 s (75 k-points) on 16 vCPUs (AMD EPYC).", "r²SCAN+SOC single point with band energies (9 atoms, 3×3×3 k-mesh, with a search for the band edges over many further k-points): 5 s on 16 vCPUs (AMD EPYC).", "HSE06+SOC single point with band energies (9 atoms, 3×3×3 k-mesh, bands at 2 k-points): 47 s on 16 vCPUs (AMD EPYC).", "r²SCAN single point, 2 runs (9 atoms): 10 s (75 k-points) and 27 s (144 k-points) on 4 vCPUs (Intel Xeon).", "r²SCAN single point with band energies, 2 runs (9 atoms, 75 k-points): 27 s (bands at 17 k-points) and 38 s (bands at 37 k-points) on 4 vCPUs (Intel Xeon).", "Together these used 28 vCPU-minutes."]}}